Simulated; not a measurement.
{"formula": "KGaZrCl6", "space_group": "P4_2nm", "property": "electric field gradients and quadrupole couplings", "method": {"name": "r²SCAN+rVV10", "program": "dft", "known_error": "In our tests on 74 crystals, 83 quadrupole couplings of various elements lay typically 10% from the measured ones, and within 25% four times in five, though small ones can be far off."}, "notes": ["The gradients are for atoms at rest. Vzz is the tensor's principal value of largest size. A coupling is the size of eQVzz/h, for the isotope's tabulated quadrupole moment Q (Stone, IAEA, INDC(NDS)-0833, 2021). A site's number counts its element's sites in the structure's order.", "The remaining notes are on the crystal's structure and ground state.", "The gap of a halide in r²SCAN+rVV10 is typically 25 to 35% too narrow, by our tests."], "caution": "Some of these results are doubtful; see the notes after them.", "values": {"sites": {"K": {"Vzz_1e21_V_per_m2": 0.037, "asymmetry": 0.55, "isotope": "39K", "quadrupole_coupling_size_MHz": 0.055, "highest_NQR_line_MHz": 0.029}, "Ga": {"Vzz_1e21_V_per_m2": -1.4, "asymmetry": 0.87, "isotope": "69Ga", "quadrupole_coupling_size_MHz": 5.79, "highest_NQR_line_MHz": 3.24}, "Zr": {"Vzz_1e21_V_per_m2": -1.88, "asymmetry": 0.75, "isotope": "91Zr", "quadrupole_coupling_size_MHz": 8.0, "highest_NQR_line_MHz": 2.2}, "Cl1": {"Vzz_1e21_V_per_m2": -5.52, "asymmetry": 0.79, "Vzz_axis": "at right angles to c", "isotope": "35Cl", "quadrupole_coupling_size_MHz": 10.9, "highest_NQR_line_MHz": 5.99}, "Cl2": {"Vzz_1e21_V_per_m2": 7.09, "asymmetry": 0.54, "Vzz_axis": "towards a neighbouring Zr", "isotope": "35Cl", "quadrupole_coupling_size_MHz": 14.0, "highest_NQR_line_MHz": 7.33}, "Cl3": {"Vzz_1e21_V_per_m2": 6.68, "asymmetry": 0.35, "Vzz_axis": "towards a neighbouring Zr", "isotope": "35Cl", "quadrupole_coupling_size_MHz": 13.2, "highest_NQR_line_MHz": 6.73}}}, "structure": {"cell": {"a": 6.687, "c": 12.519}, "sites": [["K", "2a", 0, 0, 0], ["Ga", "2a", 0, 0, 0.3337], ["Zr", "2a", 0, 0, 0.6614], ["Cl", "4c", 0.1782, 0.1782, 0.514], ["Cl", "4c", 0.1869, 0.1869, 0.7994], ["Cl", "4c", 0.2397, 0.2397, 0.1633]], "relaxed_in": "r²SCAN+rVV10", "starting_structure": "a calculated one from the Alexandria database"}, "ground_state": {"method": "r²SCAN+rVV10", "program": "dft", "energy_above_hull_meV_per_atom": 79, "magnetic_order": "none"}, "notes_on_the_results": {"notes": ["By Löwdin's projections, Cl1's p orbital along the axis of Vzz holds 1.89 electrons, and the two across it 1.78 each on average; Cl2's p orbital along the axis of Vzz holds 1.72 electrons, and the two across it 1.87 each on average; Cl3's p orbital along the axis of Vzz holds 1.74 electrons, and the two across it 1.87 each on average. These counts move charge from anions to cations, so they compare only between sites with like neighbours, and to about 0.03 electron. In our tests an imbalance of under 0.2 electron followed the gradient poorly.", "Where the asymmetry is near 1, Vzz's sign and axis say little."]}, "run_times": {"this_property": ["r²SCAN+rVV10 single point with electric field gradients (18 atoms, 64 k-points): 50 s on 4 vCPUs (Intel Xeon).", "r²SCAN+rVV10 single point (18 atoms, 64 k-points): 76 s on 4 vCPUs (Intel Xeon).", "Together these used 8.4 vCPU-minutes."]}}